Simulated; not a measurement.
{"formula": "CsK2RuCl8", "space_group": "P2/m", "property": "band gap", "method": {"name": "HSE06, without phonons or spin–orbit coupling", "program": "dft", "known_error": "In our tests HSE06 left no gap in two magnets that are measured to have one of about 1 eV or more."}, "notes": ["The calculation keeps the crystal's symmetry, so it could miss a gap that needs orbitals or charges to order, or atoms to pair.", "Spin–orbit coupling, which is left out, can open a gap in a partly filled 4d or 5d shell.", "The remaining notes are on the crystal's structure and ground state.", "Without a U, r²SCAN+rVV10 can turn an insulating oxide or halide with moments into a metal.", "r²SCAN+rVV10 can give a metal moments that are too large, or that the real one lacks, and can choose the wrong order."], "caution": "The crystal's structure or ground state is in some doubt; see the notes after the results.", "structure": {"cell": {"a": 5.591, "b": 6.661, "c": 9.048, "beta": 107.14}, "sites": [["Cs", "1a", 0, 0, 0], ["K", "2n", 0.3475, 0.5, 0.6876], ["Ru", "1c", 0, 0, 0.5], ["Cl", "2m", 0.3501, 0, 0.7219], ["Cl", "2n", 0.2462, 0.5, 0.002], ["Cl", "4o", 0.1717, 0.2469, 0.3798]], "relaxed_in": "r²SCAN+rVV10", "starting_structure": "a calculated one from the Alexandria database"}, "values": {"band_gap_eV": 0.0}, "ground_state": {"method": "r²SCAN+rVV10", "program": "dft", "energy_above_hull_meV_per_atom": 50, "band_gap_eV": 0.0, "magnetic_order": "ferrimagnetic", "kind_of_order_is_decided_in_this_method": false}, "notes_on_the_results": {"notes": ["The bands touch, cross or nearly do, so any gap is under 0.05 eV.", "The band edges aren't followed once the gap has closed, so how far the bands overlap or have crossed is unknown.", "Neither spin has a gap at the Fermi level in HSE06.", "The remaining notes are on the crystal's structure and ground state.", "The ground state leaves out spin–orbit coupling, which is strong on Ru, and can change or remove the moments, and with them the order and any gap."]}, "run_times": {"this_property": ["HSE06 single point with band energies, 2 runs (24 atoms, 3×3×3 k-mesh, bands at 8 k-points, spin-polarised): 48 to 53 s each on 32 vCPUs (AMD EPYC).", "PBEsol+U single point, 2 runs (24 atoms, 9 k-points, spin-polarised): 6 to 7 s each on 4 vCPUs (AMD EPYC).", "PBEsol+U search for the lowest filling of the orbitals (24 atoms, 9 k-points, spin-polarised, light settings): 62 s on 4 vCPUs (AMD EPYC).", "Together these used 59 vCPU-minutes."]}}